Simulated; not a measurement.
{"formula": "La3CuSnSe7", "space_group": "P6_3", "property": "refractive index and optical absorption", "method": {"name": "r²SCAN+rVV10 by independent particles, moved to HSE06's gap, without excitons, local fields, phonons or spin–orbit coupling", "program": "dft", "known_error": "In our tests on 54 crystals with direct gaps over 1.2 eV, it missed the refractive index measured below the gap by 3% on average, while Abbe numbers were about a quarter too high, and absorption near the edge was often only half the measured."}, "notes": ["r²SCAN+rVV10 misplaces the f levels of La, so the transitions from or to them are unreliable.", "The onsets share the error of HSE06's gap. In our tests on 80 compounds of Cu or Ag, HSE06 missed the measured gap by 0.35 eV on average, and was usually too narrow.", "Coordinates of k are in the reciprocal axes of the conventional cell.", "The remaining notes are on the crystal's structure and ground state.", "r²SCAN+rVV10 puts Cu's and Ag's filled d levels too high, so such a compound's gap is typically 0.6 to 1.1 eV too narrow, and can close."], "caution": "Some of these results are doubtful; see the notes after them.", "values": {"refractive_index_at_long_wavelengths": 2.77, "electronic_permittivity": 7.67, "refractive_index_at_589_nm": 3.06, "refractive_index_at_589_nm_by_polarisation": {"across c": 3.08, "along c": 3.01}, "birefringence_at_long_wavelengths": 0.059, "birefringence_at_589_nm": 0.076, "abbe_number": null, "onset_of_direct_absorption_at_1_per_μm_eV": 2.51, "onset_above_band_gap_eV": 0.33, "onset_of_direct_absorption_at_10_per_μm_eV": 2.87, "direct_absorption_at_589_nm_per_μm": 0, "efficiency_of_an_ideal_solar_cell_0.5_μm_thick_by_direct_absorption_percent": 11.1}, "structure": {"cell": {"a": 10.719, "c": 6.313}, "sites": [["La", "6c", 0.1372, 0.3561, 0], ["Cu", "2a", 0, 0, 0.4624], ["Sn", "2b", "1/3", "2/3", 0.5804], ["Se", "2b", "1/3", "2/3", 0.1864], ["Se", "6c", 0.0858, 0.5701, 0.7451], ["Se", "6c", 0.099, 0.2532, 0.4751]], "relaxed_in": "r²SCAN+rVV10", "starting_structure": "a calculated one from the Materials Project"}, "ground_state": {"method": "r²SCAN+rVV10", "program": "dft", "energy_above_hull_meV_per_atom": 0, "magnetic_order": "none"}, "notes_on_the_results": {"notes": ["Every transition is moved up by 0.62 eV, which makes the least direct gap 2.23 eV, as in HSE06. The band gap in HSE06 is 2.18 eV, and without phonons nothing is absorbed between the two.", "The transition across r²SCAN+rVV10's least direct gap, at a point near k = (0, 0, 0.31), is forbidden or nearly so: its Kane energy 2|p|²/m is under 0.01 eV. The first transition at that point whose mean Kane energy is 1 eV or more lies 1.37 eV higher.", "Some polarisation reaches 1 per μm at 2.48 eV, and at 2.64 eV all of them do, a spread of 0.17 eV. By axis, it is first reached at 2.48 eV across c and 2.64 eV along c.", "Up to 9 eV, the mean ε₂, smoothed, has peaks of 9.4 at 4.3 eV and 11 at 6.0 eV.", "The mean index rises by 0.3834 from 656 to 486 nm, for an Abbe number of 5.4, which doesn't count, since the crystal absorbs at or near those wavelengths.", "Sunlight (AM1.5G) offers 11.0 mA/cm² above the band gap of 2.18 eV, of which a film 500 nm thick on a mirror, with no reflection at its front, absorbs 6.5. With only the radiative loss of a perfect absorber with that gap, a film's efficiency would be 11.1%.", "Spin–orbit coupling, which is left out, narrows the least direct gap by 0.10 eV, and may move the onsets by as much."]}, "run_times": {"this_property": ["HSE06 single point with band energies (24 atoms, 36 k-points, bands at 3 k-points): 5.3 min on 32 vCPUs (AMD EPYC).", "r²SCAN+rVV10 single point with independent-particle optics, 2 runs (24 atoms, 45 k-points): 34 s (1 k-point for the optics, 115 empty bands) and 17 min (185 empty bands) on 16 vCPUs (AMD EPYC).", "Together these used 7.4 vCPU-hours."]}}